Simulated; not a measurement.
{"formula": "Sc3CF3", "space_group": "R-3", "property": "optical response and colour of a metal", "method": {"name": "r²SCAN+rVV10", "program": "dft", "known_error": "In our tests on 21 metals, its reflectance near 633 nm missed the measured one by 4 percentage points in the median, but by 19 to 28 in copper, TiN and AuAl₂, and in an earlier test by 38 in VN."}, "notes": ["The spectrum is that of independent particles, without local fields or spin–orbit coupling. The free electrons' damping isn't calculated, but taken as 0.1 eV. The transitions between bands are smeared by 0.1 eV, and their lifetimes, which would smooth peaks and dips, are left out.", "A reflectance is a flat surface's at normal incidence, and the colour is that of its mirror reflection in daylight. They and ε are means over polarisations. The film is free-standing and has that mean ε, and the sunlight is AM1.5G. The sphere is far smaller than the wavelength, and a value for a range is a mean over photon energy. The dip is the lowest clear local minimum from 390 to 750 nm, and its place is only rough.", "The lowest plasmon is taken as the first energy at which ε₁ rises through zero with an ε₂ under 2, or under 5 if that zero is sharp. The strongest peak of energy loss can lie far higher."], "values": {"unscreened_plasma_energy_of_free_electrons_eV": 1.98, "least_unscreened_plasma_energy_over_polarisations_eV": 0.74, "polarisation_of_plasmon_and_onset": "across c", "lowest_plasmon_eV": 0.92, "interband_onset_eV": null, "width_of_clear_window_above_plasmon_eV": 0.0, "reflectance_percent": {"450 nm": 28, "550 nm": 25, "633 nm": 20, "650 nm": 24}, "permittivity_at_633_nm": {"ε1": 4.1, "ε2": 2.3}, "dip_in_reflectance": {"wavelength_nm": 610, "reflectance_percent": 18}, "interband_ε2": {"0.5 eV": 13, "0.75 eV": 0.76, "1 eV": 3.1, "1.25 eV": 7.2, "1.5 eV": 7.2, "2 eV": 2.2, "3 eV": 3.9, "5 eV": 4.4}, "colour_CIELAB": {"L*": 56, "a*": -9, "b*": -7, "C*": 11}, "sunlight_absorbed_by_an_opaque_piece_percent": 68, "daylight_through_a_10_nm_film_percent": 62, "width_of_hyperbolic_range_eV": 0.36, "absorption_of_a_small_sphere_in_water_um2_per_um3": {"400 to 700 nm": 18, "700 to 1350 nm": 10}, "mean_interband_ε2_from_800_to_2500_nm": 5.1}, "structure": {"cell": {"a": 5.717, "c": 19.362}, "sites": [["Sc", "18f", 0.0008, 0.3546, 0.4332], ["C", "6c", 0, 0, 0.1668], ["F", "18f", 0.0051, 0.3167, 0.6215]], "relaxed_in": "r²SCAN+rVV10", "starting_structure": "a calculated one from the Alexandria database"}, "ground_state": {"method": "r²SCAN+rVV10", "program": "dft", "energy_above_hull_meV_per_atom": 40, "magnetic_order": "none"}, "notes_on_the_results": {"notes": ["The free electrons' plasma energy is 1.98 eV (2.4 across c and 0.7 along c). The plasmon is given for light polarised across c, where the crystal conducts best. With the transitions between bands, the lowest plasmon lies at 0.92 eV, where that polarisation's ε₁ rises through zero and ε₂, with the free electrons' part, is 2.4. With such a loss a zero counts only if its width is under a fifth of its energy, and this one's width is 0.10 eV, which depends on the assumed damping. By axis, the lowest plasmons are: 0.92 eV across c and 5.97 eV (a zero at 0.12 eV is too damped) along c.", "Up to 8 eV, the mean ε₂ of the transitions between bands has local peaks of 9.4 at 1.4 eV, 8.7 at 2.6 eV, 4.7 at 4.7 eV and 9.2 at 6.4 eV. For light polarised across c, the ε₂ of the transitions between bands is already over 1 at 0.3 eV, the lowest energy that is looked at, so no onset is given. It is over 1 at the plasmon, so no clear window, in which it would stay under 1, opens there.", "At 633 nm, by axis, ε is 0.88 + 2.7i across c and 10 + 1.6i along c. Depending on the polarisation, it reflects 17% across c and 28% along c, a contrast of 11 points.", "Between 0.5 and 5 eV, a small sphere of it in water absorbs with its most prominent peak at 0.86 eV, where its cross-section for each volume is 39 μm² per μm³ and ε is −3.6 + 1.6i for the polarisation that absorbs most. The sphere's plasmon needs ε₁ near −3.5 and a small ε₂.", "From 0.52 eV to 0.88 eV the crystal is hyperbolic: ε₁ is negative for one polarisation and positive for another, and in both larger in size than ε₂. The loss matters least at 0.76 eV, where ε is −11 + 2.0i across c and 5.9 + 0.41i along c. Its lower end is set by the positive ε₁, and just beyond it ε is 2.2 + 2.4i along c. Its upper end is set by the negative ε₁, and just beyond it ε is −1.7 + 1.9i across c."]}, "run_times": {"this_property": ["r²SCAN+rVV10 single point with independent-particle optics (14 atoms, 432 k-points, 147 bands, k·p interpolation between the k-points): 36 s on 16 vCPUs (AMD EPYC)."]}}